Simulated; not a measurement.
{"formula": "Ba3Ir(CN)3", "space_group": "P6_3/m", "property": "point defect", "of": {"defect": "N vacancy"}, "method": {"name": "r²SCAN supercell at one k-point, searched from several starting structures in PBEsol, relaxed in VASP, given its energies by single points in our DFT code, corrected for its size, and set against HSE06's band edges", "program": "VASP 6.6.1 for the supercells' structures, with our DFT code for their energies, our DFT code for the band edges and the permittivity, and pydefect 0.10.1 for the correction", "known_error": "Seven anion vacancies' levels were 0.6 eV from measured ones on average; formation energies were 0.5 eV off for Schottky and Frenkel pairs, nearly all in halides, and a like calculation of neutral oxygen vacancies was 0.8 eV off. All those tests but the oxygen vacancies' had VASP's energies for the supercells, and not our DFT code's. The cells weren't relaxed again in our DFT code, which would usually change the energies only slightly."}, "notes": ["Charges from +3 to −1 were calculated, in a supercell of 60 atoms whose images lie 10.9 Å apart. There, at one mean-value k-point, away from Γ, VASP relaxed eight defect structures with PBEsol, and then, with r²SCAN, the best at each charge that the defect held. A relaxation stops, often at its first step in the second functional, once it is predicted to gain under 4 meV more in the first or 8 meV in the second, and that gain is counted. One that runs out of steps may have up to 50 meV left. The size correction (after Kumagai and Oba) uses a static permittivity of 11.6 to 14.3 by axis.", "N₂ is taken as no richer than at 1000 K and 1 bar, and all else is at 0 K."], "caution": "Some of these results are doubtful; see the notes after them.", "values": {"host_band_gap_eV": 1.14, "stable_charges": null, "transition_levels": [{"charges": "+1/0", "above_valence_band_eV": null, "below_conduction_band_eV": null}, {"charges": "0/-1", "above_valence_band_eV": null, "below_conduction_band_eV": null}], "formation_energy_with_fermi_level_at_valence_band_top_eV": {"+1": 0.75, "0": null, "-1": 2.25}, "formation_energy_with_fermi_level_in_mid_gap_eV": null, "growth_for_these_energies": {"favours_the_defect": "most", "chemical_potentials_from_elements_at_0_K_eV": {"N": -2.16}, "in_equilibrium_with": ["solid BaC₆ from the Materials Project", "solid Ba₈Ir₇ from our own calculations", "solid Ba₄Ir from OQMD"]}, "opposite_growth": {"chemical_potentials_from_elements_at_0_K_eV": {"N": -1.15}, "in_equilibrium_with": ["elemental Ir", "solid BaCN₂ from our own calculations"], "adds_to_formation_energy_eV": 1.01}, "unpaired_electrons": {"+1": 0, "0": 1, "-1": 0}}, "structure": {"cell": {"a": 9.267, "c": 5.793}, "sites": [["Ba", "6h", 0.3757, 0.0715, 0.25], ["Ir", "2c", "1/3", "2/3", 0.25], ["C", "6h", 0.1477, 0.6994, 0.25], ["N", "6h", 0.0303, 0.7262, 0.25]], "relaxed_in": "r²SCAN", "starting_structure": "a calculated one from the Materials Project"}, "ground_state": {"method": "r²SCAN", "program": "our DFT code", "energy_above_hull_meV_per_atom": 0, "magnetic_order": "none"}, "notes_on_the_results": {"notes": ["Aligned by the mean electrostatic potential, HSE06's valence-band top lies 0.20 eV below r²SCAN's, and its conduction-band bottom 0.24 eV above r²SCAN's, whose gap is 0.69 eV with the supercell's settings. These values leave out spin–orbit coupling, which hardly changes the ground state's gap. Unless it is said below, a deep level stays put while those edges move, so its depth changes by that edge's shift.", "The formation energies and levels are from single points in our DFT code with r²SCAN, at the same k-point, on the structures that VASP relaxed: the perfect cell's and the defect's at charges of +1, 0 and −1, and also as the trapped electron distorts it. The elements' energies are our DFT code's too, as the chemical potentials are. The structures, the spins, the orbitals that decide which states count and the relaxation that follows a capture are VASP's. So are r²SCAN's own gap and band edges above.", "The charges' crossing (+1/−1) lies 0.75 eV above the valence-band top.", "At a charge of +1, its nearest C (at first 1.23 Å away) moves about 0.15 Å inwards. At a charge of −1, its nearest C (at first 1.23 Å away) moves about 0.15 Å inwards. At a charge of 0 the defect has the localised electron. 23% of its orbital is on one Ir, with 18% on one C, 16% in all on two Ba and 13% in all on two N nearby. The Ir's 3 bonds to C, of 1.82 to 1.92 Å, change by between −0.02 and +0.05 Å.", "The following capture's numbers are only for information, and aren't settled, since the energy of one of its two charges isn't. At a charge of 0 the defect can capture a hole from the valence-band top, which frees 0.52 eV. The atoms then move, by 2.5 amu^½ Å in mass-weighted distance, and give 0.46 eV to phonons, so the emission peaks at 0.05 eV. Of that relaxation, 0.17 eV is the correction for the cell's size, mostly for the ions' polarisation beyond it. The motion and its forces are only those within the cell. By the forces that set off that motion, the phonons' mean energy is 71 meV, and so the Huang–Rhys factor is 6.5. That makes the band 0.43 eV wide at half its height in the cold, and 0.46 eV at 300 K. The two states' parabolas cross 0.00 eV up, which is the classical barrier to capture without light. Any error in HSE06's gap passes into these energies.", "At a charge of 0 the electron is loosely trapped. In our tests such ones came out up to 1.1 eV deeper than in HSE06, so that charge's energy and levels aren't settled. That charge may be the lowest in mid-gap, so the energy there isn't settled.", "These numbers aren't settled, and are only for information. The charges that came out stable are +1, 0 and −1. With the Fermi level at the valence-band top, the formation energy came out at 1.27 eV at a charge of 0. A localised carrier's energy is from an orbital of the distorted cell without it, and moves with its band edge from r²SCAN to HSE06. Counted from the valence-band top, the runs put the level (+1/0) at 0.52 eV and the level (0/−1) at 0.98 eV. In mid-gap the formation energy came out at 1.27 eV.", "The remaining notes are on the crystal's structure and ground state.", "At its size, the gap in r²SCAN is typically 20 to 40% too narrow, by our tests, and can be under half the real one."]}, "run_times": {"this_property": ["Our DFT code, r²SCAN single point, 6 runs: from 18 s (20 atoms, 36 k-points) to 70 s (59 atoms, 1 k-point, spin-polarised) on 4 vCPUs, summing to 4.0 min.", "Our DFT code, HSE06 single point with band energies (20 atoms, 45 k-points, bands at 2 k-points): 2.6 min on 16 vCPUs (AMD EPYC).", "Our DFT code, HSE06 single point (20 atoms, 45 k-points): 1.8 min on 16 vCPUs (AMD EPYC).", "Our DFT code, r²SCAN single point with band energies, 2 runs (20 atoms, 80 k-points): 19 s (bands at 4 k-points) and 29 s (bands at 13 k-points) on 4 vCPUs.", "Our DFT code, r²SCAN DFPT Γ-point phonons, permittivity and Born charges with their ground state (20 atoms, 96 k-points, further k-points of its own for the field's response): 99 s on 16 vCPUs (AMD EPYC).", "pydefect, finite-size charge corrections, 21 runs: 2 to 4 s each on 4 vCPUs, summing to 59 s.", "Its runs, timed or not, include those on the perfect crystal, and any on an element, but not those behind its hull of competing phases."]}}